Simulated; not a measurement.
{"formula": "Co2RhPt", "space_group": "P4/mmm", "property": "surface energy and work function", "of": {"face": "(1 0 0)", "terminations": ["CoRh, with CoPt at 1.89 Å beneath it as cut", "CoPt, with CoRh at 1.89 Å beneath it as cut"]}, "method": {"name": "r²SCAN on a slab", "program": "dft", "known_error": "In our r²SCAN tests on four faces of Fe and Ni, work functions were 0.25 to 1.0 eV too low, and Fe's mean surface energy matched measurement; other magnets' are untested."}, "notes": ["The slab was started in the crystal's magnetic order, and no other was tried at the face.", "The surface stress is rough: in our test on one face of a metal, it went from 0.8 to 1.9 N/m with the mesh and the thickness.", "The moments are sizes, for each element's outermost atoms, however deep those lie. Each is within a sphere whose radius is about 0.4 of its atom's shortest bond, so a change in that bond at the face changes the value by that alone.", "The cut breaks 14.5 Co–Co (2.67 Å), 14.5 Co–Pt (2.63 Å), 14.5 Co–Rh (2.63 Å) and 14.5 Rh–Pt (2.67 Å) bonds per nm², for the two new faces together.", "The slab's two sides differ, so its energy and stress are their means, and any pair of numbers is in the order of the terminations.", "The slab is bare and stoichiometric. A learned potential (PET-OMat) chose its cut and starting positions, from which r²SCAN relaxed it, with its middle held. A reconstruction may have been missed, and no other thickness was tried.", "The values leave out spin–orbit coupling.", "The remaining notes are on the crystal's structure and ground state.", "r²SCAN puts the magnetic metals Cr, Fe and Co too low in energy beside many of their compounds, so one that has been made can seem unstable, most of all where that element is among its competing phases.", "The magnetic orders were compared without spin–orbit coupling, which is strong on Rh, and can change which is lowest.", "r²SCAN can give a metal moments that are too large, or that the real one lacks, and can choose the wrong order."], "values": {"mean_surface_energy_J_per_m2": 2.2, "work_function_eV": [4.75, 4.94], "mean_tensile_surface_stress_averaged_over_directions_N_per_m": 2.8, "outer_atoms_move_out_from_slab_middle_A": [{"Co": -0.09, "Rh": 0.01}, {"Co": -0.1, "Pt": 0.0}], "moment_within_spheres_of_topmost_atoms_μB": [{"Co": 2.29, "Rh": 1.08, "Pt": 0.43}, {"Co": 2.25, "Rh": 0.95, "Pt": 0.4}], "their_moment_within_spheres_in_the_crystal_μB": [{"Co": 2.22, "Rh": 0.95, "Pt": 0.34}, {"Co": 2.22, "Rh": 0.95, "Pt": 0.34}]}, "structure": {"cell": {"a": 3.779, "c": 3.654}, "sites": [["Co", "2e", 0, 0.5, 0.5], ["Rh", "1a", 0, 0, 0], ["Pt", "1c", 0.5, 0.5, 0]], "relaxed_in": "r²SCAN", "starting_structure": "a calculated one from the Alexandria database", "slab": {"atoms": 12, "thickness_A": 11.3, "surface_cell": {"a": 3.65, "b": 3.78, "gamma": 90.0}}}, "ground_state": {"method": "r²SCAN", "program": "dft", "energy_above_hull_meV_per_atom": 20, "magnetic_order": "ferromagnetic"}, "run_times": {"this_property": ["The learned potential PET-OMat, first guess at the structure, which DFT may not use (4 atoms): 10 s on 4 vCPUs (AMD EPYC).", "The learned potential PET-OMat, screening and relaxations of candidate slabs, 3 runs (at most 96 atoms): from 23 s (1 face) to 1.9 min (13 faces) on 16 vCPUs (AMD EPYC), summing to 2.7 min.", "r²SCAN relaxation in a fixed cell, 3 runs (spin-polarised, cell with vacuum): from 27 s (20 atoms, 49 k-points, 5 steps) to 47 s (12 atoms, 100 k-points, 7 steps) on 16 vCPUs (AMD EPYC), summing to 1.8 min.", "r²SCAN single point, 3 runs (spin-polarised, cell with vacuum): from 35 s to 74 s (both of those: 12 atoms, 225 k-points) on 16 vCPUs, summing to 2.5 min.", "r²SCAN single point, 3 runs (4 atoms, spin-polarised): from 51 s (4,050 k-points) to 1.9 min (3,751 k-points) on 4 vCPUs (Intel Xeon), summing to 4.1 min.", "Together these used 2.1 vCPU-hours.", "These runs were for 3 cuts of its faces together."]}}